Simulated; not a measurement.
{"formula": "Ti3O3N2", "space_group": "Cmcm", "property": "surface energy and band edges", "of": {"face": "(0 1 0)", "termination": "2 O, with 2 Ti at 0.96 Å beneath it as cut"}, "method": {"name": "r²SCAN on a slab, with HSE06 for the band edges that are marked so", "program": "dft", "known_error": "In our tests on ten faces, ionisation energies were on average 0.4 eV off in HSE06 and 0.8 in r²SCAN, and up to 1.1 and 1.7 too low (MgO), and seven faces' affinities 0.3 and 0.4 eV off on average, and up to 0.9 and 1.2; the surface energy is untested."}, "notes": ["The cut breaks 10.7 Ti–O (1.94 Å) bonds per nm², for the two new faces together.", "The slab is bare and stoichiometric. A learned potential (PET-OMat) chose its cut and starting positions, from which r²SCAN relaxed it, with its middle held. A reconstruction may have been missed.", "The remaining notes are on the crystal's structure and ground state.", "The gap in r²SCAN is typically 20 to 30% too narrow, by our tests."], "structure": {"cell": {"a": 3.814, "b": 9.749, "c": 9.833}, "sites": [["Ti", "4c", 0, 0.1992, 0.25], ["Ti", "8f", 0, 0.1433, 0.5528], ["O", "4c", 0, 0.7511, 0.25], ["O", "8f", 0, 0.0449, 0.118], ["N", "8f", 0, 0.3071, 0.0772]], "relaxed_in": "r²SCAN", "starting_structure": "a calculated one from the Materials Project", "slab": {"atoms": 80, "thickness_A": 24.4, "surface_cell": {"a": 3.81, "b": 9.83, "gamma": 90.0}}}, "values": {"surface_energy_J_per_m2": 0.98, "ionisation_energy_eV": 6.69, "electron_affinity_eV": 4.83, "ionisation_energy_hse06_eV": 7.21, "electron_affinity_hse06_eV": 4.47, "gap_at_face_eV": 1.86, "tensile_surface_stress_averaged_over_directions_N_per_m": -0.1, "outer_atoms_move_out_from_slab_middle_A": {"O": -0.01}}, "ground_state": {"method": "r²SCAN", "program": "dft", "energy_above_hull_meV_per_atom": 14, "magnetic_order": "none"}, "run_times": {"this_property": ["The learned potential PET-OMat, first guess at the structure, which DFT may not use (16 atoms): 9 s on 4 vCPUs (AMD EPYC).", "The learned potential PET-OMat, screening and relaxations of candidate slabs, 3 runs (at most 128 atoms): from 53 s (1 face) to 7.9 min (15 faces) on 16 vCPUs (AMD EPYC), summing to 10 min.", "r²SCAN relaxation in a fixed cell, 6 runs (cell with vacuum): from 19 s (48 atoms, 10 k-points, 6 steps) to 78 s (144 atoms, 4 k-points, 7 steps) on 16 vCPUs (AMD EPYC), summing to 3.8 min.", "r²SCAN single point, 7 runs (cell with vacuum): from 12 s (48 atoms, 12 k-points) to 56 s (144 atoms, 9 k-points) on 16 vCPUs (AMD EPYC), summing to 3.2 min.", "r²SCAN single point, 5 runs: from 11 s (16 atoms, 90 k-points) to 27 s (16 atoms, 117 k-points) on 4 vCPUs (AMD EPYC), summing to 95 s.", "r²SCAN single point with band energies, 3 runs (cell with vacuum): from 45 s (80 atoms, 12 k-points, bands at 18 k-points) to 1.9 min (144 atoms, 9 k-points, bands at 12 k-points) on 16 vCPUs (AMD EPYC), summing to 3.4 min.", "r²SCAN single point with band energies (16 atoms, 81 k-points, bands at 1 k-point): 9 s on 4 vCPUs (AMD EPYC).", "HSE06 single point with band energies (16 atoms, 81 k-points, bands at 3 k-points): 17 s on 16 vCPUs (AMD EPYC).", "HSE06 single point, 2 runs (48 atoms, cell with vacuum): 9.2 min (6 k-points) and 11 min (8 k-points) on 16 vCPUs (AMD EPYC).", "HSE06 single point (96 atoms, 4 k-points, cell with vacuum): 27 min on 32 vCPUs (AMD EPYC).", "Together these used 25 vCPU-hours.", "These runs were for 3 cuts of its faces together."]}}